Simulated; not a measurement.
{"formula": "Cs5CdNi4F15", "space_group": "P6_3/mmc", "property": "shifts of the vibrations at Γ with pressure", "method": {"name": "harmonic modes at Γ, from force constants by displacements in r²SCAN+U, in cells with 2% less and more volume, with the shape and atoms relaxed, in the same magnetic order", "program": "The DFT code, with our own scripts for the modes and their slopes", "known_error": "We haven't tested a magnet's slopes against measurement, but in 14 insulators without moments, half of 62 measured slopes, all under 10 cm⁻¹ per GPa, were met within 0.4."}, "notes": ["A Grüneisen parameter is −d ln ν/d ln V, and a slope is that times the frequency over the bulk modulus, both at zero pressure and 0 K.", "Under 50 cm⁻¹ neither a Grüneisen parameter nor a slope counts as a value, since a small error in the forces can change them much.", "In our tests, two codes' Grüneisen parameters differed by up to 0.15 for lines above 170 cm⁻¹, and mostly by up to 0.4 for those from 90 to 150, and none under 90 was compared. For a line near 90 cm⁻¹ that pressure softens fast, they were −5.9 and −4.4.", "Polar modes are taken at their transverse frequencies.", "The remaining notes are on the crystal's structure and ground state.", "In our tests on five chlorides and bromides, the gap in r²SCAN with a U was up to 1.5 eV too narrow. We have tested no fluoride, whose gap may be several eV too narrow.", "r²SCAN+U can choose the wrong magnetic order, or give one to a crystal that really has none."], "values": {"highest_mode_slope_cm-1_per_GPa": 15.3, "highest_mode_gruneisen_parameter": 1.52, "least_gruneisen_parameter_of_modes_from_50_cm-1": 0.1, "modes": [{"frequency_cm-1": 22, "symmetry": "E2u", "allowed_in": "neither Raman nor infrared", "gruneisen_parameter": null, "slope_cm-1_per_GPa": null, "kinetic_energy_and_motion": "Cs 47%, F 23%"}, {"frequency_cm-1": 30, "symmetry": "E2g", "allowed_in": "Raman", "gruneisen_parameter": null, "slope_cm-1_per_GPa": null, "kinetic_energy_and_motion": "Cs 65%, F 18%, Ni 17%"}, {"frequency_cm-1": 43, "symmetry": "B1g", "allowed_in": "neither Raman nor infrared", "gruneisen_parameter": null, "slope_cm-1_per_GPa": null, "kinetic_energy_and_motion": "Cs 95%"}, {"frequency_cm-1": 44, "symmetry": "A2u", "allowed_in": "infrared", "gruneisen_parameter": null, "slope_cm-1_per_GPa": null, "kinetic_energy_and_motion": "Cs 91%"}, {"frequency_cm-1": 49, "symmetry": "E1u", "allowed_in": "infrared", "gruneisen_parameter": null, "slope_cm-1_per_GPa": null, "kinetic_energy_and_motion": "Cs 66%, F 16%"}, {"frequency_cm-1": 52, "symmetry": "E1g", "allowed_in": "Raman", "gruneisen_parameter": 1.9, "slope_cm-1_per_GPa": 2.1, "kinetic_energy_and_motion": "Cs 77%"}, {"frequency_cm-1": 52, "symmetry": "B2u", "allowed_in": "neither Raman nor infrared", "gruneisen_parameter": 1.7, "slope_cm-1_per_GPa": 1.8, "kinetic_energy_and_motion": "Cs 73%"}, {"frequency_cm-1": 57, "symmetry": "B1g", "allowed_in": "neither Raman nor infrared", "gruneisen_parameter": 2.1, "slope_cm-1_per_GPa": 2.5, "kinetic_energy_and_motion": "Cs 90%"}, {"frequency_cm-1": 64, "symmetry": "A2u", "allowed_in": "infrared", "gruneisen_parameter": 2.7, "slope_cm-1_per_GPa": 3.6, "kinetic_energy_and_motion": "Cs 92%"}, {"frequency_cm-1": 65, "symmetry": "E2g", "allowed_in": "Raman", "gruneisen_parameter": 1.9, "slope_cm-1_per_GPa": 2.6, "kinetic_energy_and_motion": "Cs 87%"}, {"frequency_cm-1": 67, "symmetry": "A1g", "allowed_in": "Raman", "gruneisen_parameter": 2.2, "slope_cm-1_per_GPa": 3.1, "kinetic_energy_and_motion": "Cs 99%"}, {"frequency_cm-1": 68, "symmetry": "E2u", "allowed_in": "neither Raman nor infrared", "gruneisen_parameter": 2.2, "slope_cm-1_per_GPa": 3.1, "kinetic_energy_and_motion": "Cs 91%"}, {"frequency_cm-1": 68, "symmetry": "B2u", "allowed_in": "neither Raman nor infrared", "gruneisen_parameter": 2.2, "slope_cm-1_per_GPa": 3.1, "kinetic_energy_and_motion": "Cs 98%"}, {"frequency_cm-1": 73, "symmetry": "A1g", "allowed_in": "Raman", "gruneisen_parameter": 1.8, "slope_cm-1_per_GPa": 2.7, "kinetic_energy_and_motion": "Cs 100%"}, {"frequency_cm-1": 73, "symmetry": "E1u", "allowed_in": "infrared", "gruneisen_parameter": 2.3, "slope_cm-1_per_GPa": 3.5, "kinetic_energy_and_motion": "Cs 97%"}, {"frequency_cm-1": 73, "symmetry": "B1g", "allowed_in": "neither Raman nor infrared", "gruneisen_parameter": 1.8, "slope_cm-1_per_GPa": 2.7, "kinetic_energy_and_motion": "Cs 99%"}, {"frequency_cm-1": 75, "symmetry": "E1g", "allowed_in": "Raman", "gruneisen_parameter": 1.8, "slope_cm-1_per_GPa": 2.8, "kinetic_energy_and_motion": "Cs 93%"}, {"frequency_cm-1": 77, "symmetry": "E2g", "allowed_in": "Raman", "gruneisen_parameter": 1.9, "slope_cm-1_per_GPa": 3.0, "kinetic_energy_and_motion": "Cs 96%"}, {"frequency_cm-1": 81, "symmetry": "A2u", "allowed_in": "infrared", "gruneisen_parameter": 2.0, "slope_cm-1_per_GPa": 3.5, "kinetic_energy_and_motion": "Cs 63%"}, {"frequency_cm-1": 96, "symmetry": "E2u", "allowed_in": "neither Raman nor infrared", "gruneisen_parameter": 2.1, "slope_cm-1_per_GPa": 4.2, "kinetic_energy_and_motion": "Cs 54%, Cd 18%, F 16%"}, {"frequency_cm-1": 97, "symmetry": "E1u", "allowed_in": "infrared", "gruneisen_parameter": 2.1, "slope_cm-1_per_GPa": 4.2, "kinetic_energy_and_motion": "Cs 53%, Cd 19%, F 16%"}, {"frequency_cm-1": 99, "symmetry": "B2u", "allowed_in": "neither Raman nor infrared", "gruneisen_parameter": 1.1, "slope_cm-1_per_GPa": 2.2, "kinetic_energy_and_motion": "Cd 48%, Cs 24%"}, {"frequency_cm-1": 99, "symmetry": "B1g", "allowed_in": "neither Raman nor infrared", "gruneisen_parameter": 1.9, "slope_cm-1_per_GPa": 3.9, "kinetic_energy_and_motion": "Ni 56%, F 30%; shifts Ni₄F₁₅ groups"}, {"frequency_cm-1": 100, "symmetry": "E2g", "allowed_in": "Raman", "gruneisen_parameter": 2.3, "slope_cm-1_per_GPa": 4.8, "kinetic_energy_and_motion": "F 43%, Cs 29%, Ni 28%; bends Ni₄F₁₅ groups"}, {"frequency_cm-1": 102, "symmetry": "E1u", "allowed_in": "infrared", "gruneisen_parameter": 2.5, "slope_cm-1_per_GPa": 5.2, "kinetic_energy_and_motion": "F 37%, Ni 32%, Cs 29%"}, {"frequency_cm-1": 108, "symmetry": "E1g", "allowed_in": "Raman", "gruneisen_parameter": 1.7, "slope_cm-1_per_GPa": 3.9, "kinetic_energy_and_motion": "F 63%, Cs 20%, Ni 17%; turns Ni₄F₁₅ groups"}, {"frequency_cm-1": 110, "symmetry": "E2g", "allowed_in": "Raman", "gruneisen_parameter": 1.8, "slope_cm-1_per_GPa": 4.2, "kinetic_energy_and_motion": "F 60%, Cs 21%, Ni 18%"}, {"frequency_cm-1": 112, "symmetry": "A2g", "allowed_in": "neither Raman nor infrared", "gruneisen_parameter": 2.8, "slope_cm-1_per_GPa": 6.4, "kinetic_energy_and_motion": "F 100%; turns Ni₄F₁₅ groups"}, {"frequency_cm-1": 116, "symmetry": "B1u", "allowed_in": "neither Raman nor infrared", "gruneisen_parameter": 2.8, "slope_cm-1_per_GPa": 6.8, "kinetic_energy_and_motion": "F 100%; turns Ni₄F₁₅ groups"}, {"frequency_cm-1": 117, "symmetry": "E1g", "allowed_in": "Raman", "gruneisen_parameter": 1.1, "slope_cm-1_per_GPa": 2.7, "kinetic_energy_and_motion": "F 60%, Ni 32%; bends Ni₄F₁₅ groups"}, {"frequency_cm-1": 122, "symmetry": "E2u", "allowed_in": "neither Raman nor infrared", "gruneisen_parameter": 1.2, "slope_cm-1_per_GPa": 3.0, "kinetic_energy_and_motion": "F 55%, Ni 34%; bends Ni₄F₁₅ groups"}, {"frequency_cm-1": 124, "symmetry": "B2g", "allowed_in": "neither Raman nor infrared", "gruneisen_parameter": 1.8, "slope_cm-1_per_GPa": 4.6, "kinetic_energy_and_motion": "F 100%; bends Ni₄F₁₅ groups"}, {"frequency_cm-1": 131, "symmetry": "A2u", "allowed_in": "infrared", "gruneisen_parameter": 1.2, "slope_cm-1_per_GPa": 3.3, "kinetic_energy_and_motion": "Cd 61%, F 20%, Ni 18%"}, {"frequency_cm-1": 134, "symmetry": "A1u", "allowed_in": "neither Raman nor infrared", "gruneisen_parameter": 1.8, "slope_cm-1_per_GPa": 4.9, "kinetic_energy_and_motion": "F 100%; bends Ni₄F₁₅ groups"}, {"frequency_cm-1": 144, "symmetry": "A2g", "allowed_in": "neither Raman nor infrared", "gruneisen_parameter": 1.6, "slope_cm-1_per_GPa": 4.7, "kinetic_energy_and_motion": "F 100%; bends Ni₄F₁₅ groups"}, {"frequency_cm-1": 149, "symmetry": "A1g", "allowed_in": "Raman", "gruneisen_parameter": 1.0, "slope_cm-1_per_GPa": 3.1, "kinetic_energy_and_motion": "Ni 55%, F 44%; bends Ni₄F₁₅ groups"}, {"frequency_cm-1": 149, "symmetry": "E1u", "allowed_in": "infrared", "gruneisen_parameter": 0.1, "slope_cm-1_per_GPa": 0.4, "kinetic_energy_and_motion": "F 81%, Cd 17%; bends Ni₄F₁₅ groups"}, {"frequency_cm-1": 152, "symmetry": "E2u", "allowed_in": "neither Raman nor infrared", "gruneisen_parameter": 0.3, "slope_cm-1_per_GPa": 0.8, "kinetic_energy_and_motion": "F 60%, Cd 35%"}, {"frequency_cm-1": 154, "symmetry": "B1u", "allowed_in": "neither Raman nor infrared", "gruneisen_parameter": 1.3, "slope_cm-1_per_GPa": 4.2, "kinetic_energy_and_motion": "F 100%; bends Ni₄F₁₅ groups"}, {"frequency_cm-1": 157, "symmetry": "E2g", "allowed_in": "Raman", "gruneisen_parameter": 0.8, "slope_cm-1_per_GPa": 2.8, "kinetic_energy_and_motion": "F 75%, Ni 24%; bends Ni₄F₁₅ groups"}, {"frequency_cm-1": 164, "symmetry": "E1u", "allowed_in": "infrared", "gruneisen_parameter": 1.3, "slope_cm-1_per_GPa": 4.3, "kinetic_energy_and_motion": "F 52%, Cd 36%"}, {"frequency_cm-1": 166, "symmetry": "B2g", "allowed_in": "neither Raman nor infrared", "gruneisen_parameter": 1.4, "slope_cm-1_per_GPa": 4.9, "kinetic_energy_and_motion": "F 100%; bends Ni₄F₁₅ groups"}, {"frequency_cm-1": 172, "symmetry": "A1u", "allowed_in": "neither Raman nor infrared", "gruneisen_parameter": 1.1, "slope_cm-1_per_GPa": 3.9, "kinetic_energy_and_motion": "F 100%; bends Ni₄F₁₅ groups"}, {"frequency_cm-1": 174, "symmetry": "E2u", "allowed_in": "neither Raman nor infrared", "gruneisen_parameter": 0.84, "slope_cm-1_per_GPa": 3.0, "kinetic_energy_and_motion": "F 71%; bends Ni₄F₁₅ groups"}, {"frequency_cm-1": 176, "symmetry": "A2g", "allowed_in": "neither Raman nor infrared", "gruneisen_parameter": 1.53, "slope_cm-1_per_GPa": 5.6, "kinetic_energy_and_motion": "F 100%; bends Ni₄F₁₅ groups"}, {"frequency_cm-1": 178, "symmetry": "B2u", "allowed_in": "neither Raman nor infrared", "gruneisen_parameter": 1.11, "slope_cm-1_per_GPa": 4.1, "kinetic_energy_and_motion": "Ni 43%, Cd 33%, F 21%; bends Ni₄F₁₅ groups"}, {"frequency_cm-1": 179, "symmetry": "E1g", "allowed_in": "Raman", "gruneisen_parameter": 0.36, "slope_cm-1_per_GPa": 1.4, "kinetic_energy_and_motion": "F 53%, Ni 47%; bends Ni₄F₁₅ groups"}, {"frequency_cm-1": 179, "symmetry": "B1u", "allowed_in": "neither Raman nor infrared", "gruneisen_parameter": 1.34, "slope_cm-1_per_GPa": 5.0, "kinetic_energy_and_motion": "F 100%; bends Ni₄F₁₅ groups"}, {"frequency_cm-1": 190, "symmetry": "E1u", "allowed_in": "infrared", "gruneisen_parameter": 0.95, "slope_cm-1_per_GPa": 3.7, "kinetic_energy_and_motion": "F 92%; bends Ni₄F₁₅ groups"}, {"frequency_cm-1": 191, "symmetry": "B1g", "allowed_in": "neither Raman nor infrared", "gruneisen_parameter": 0.52, "slope_cm-1_per_GPa": 2.1, "kinetic_energy_and_motion": "F 80%, Ni 20%; bends Ni₄F₁₅ groups"}, {"frequency_cm-1": 200, "symmetry": "A2u", "allowed_in": "infrared", "gruneisen_parameter": 0.34, "slope_cm-1_per_GPa": 1.4, "kinetic_energy_and_motion": "F 72%; bends Ni₄F₁₅ groups"}, {"frequency_cm-1": 203, "symmetry": "E2u", "allowed_in": "neither Raman nor infrared", "gruneisen_parameter": 0.65, "slope_cm-1_per_GPa": 2.7, "kinetic_energy_and_motion": "F 53%, Ni 42%; bends Ni₄F₁₅ groups"}, {"frequency_cm-1": 204, "symmetry": "E2g", "allowed_in": "Raman", "gruneisen_parameter": 0.67, "slope_cm-1_per_GPa": 2.9, "kinetic_energy_and_motion": "F 97%; bends Ni₄F₁₅ groups"}, {"frequency_cm-1": 207, "symmetry": "E1g", "allowed_in": "Raman", "gruneisen_parameter": 0.54, "slope_cm-1_per_GPa": 2.3, "kinetic_energy_and_motion": "F 81%, Ni 18%; bends Ni₄F₁₅ groups"}, {"frequency_cm-1": 210, "symmetry": "A1g", "allowed_in": "Raman", "gruneisen_parameter": 0.28, "slope_cm-1_per_GPa": 1.2, "kinetic_energy_and_motion": "F 87%; bends Ni₄F₁₅ groups"}, {"frequency_cm-1": 226, "symmetry": "B2u", "allowed_in": "neither Raman nor infrared", "gruneisen_parameter": 0.38, "slope_cm-1_per_GPa": 1.8, "kinetic_energy_and_motion": "F 89%; bends Ni₄F₁₅ groups"}, {"frequency_cm-1": 232, "symmetry": "E2g", "allowed_in": "Raman", "gruneisen_parameter": 0.56, "slope_cm-1_per_GPa": 2.7, "kinetic_energy_and_motion": "F 66%, Ni 33%; bends Ni₄F₁₅ groups"}, {"frequency_cm-1": 236, "symmetry": "E1u", "allowed_in": "infrared", "gruneisen_parameter": 0.54, "slope_cm-1_per_GPa": 2.6, "kinetic_energy_and_motion": "F 60%, Ni 36%; bends Ni₄F₁₅ groups"}, {"frequency_cm-1": 237, "symmetry": "A2u", "allowed_in": "infrared", "gruneisen_parameter": 0.39, "slope_cm-1_per_GPa": 1.9, "kinetic_energy_and_motion": "Ni 54%, F 43%; bends Ni₄F₁₅ groups"}, {"frequency_cm-1": 243, "symmetry": "B1g", "allowed_in": "neither Raman nor infrared", "gruneisen_parameter": 0.23, "slope_cm-1_per_GPa": 1.1, "kinetic_energy_and_motion": "F 54%, Ni 46%; bends Ni₄F₁₅ groups"}, {"frequency_cm-1": 245, "symmetry": "E1g", "allowed_in": "Raman", "gruneisen_parameter": 1.18, "slope_cm-1_per_GPa": 6.0, "kinetic_energy_and_motion": "F 87%; stretches Ni–F antisymmetrically"}, {"frequency_cm-1": 249, "symmetry": "E2u", "allowed_in": "neither Raman nor infrared", "gruneisen_parameter": 1.18, "slope_cm-1_per_GPa": 6.1, "kinetic_energy_and_motion": "F 83%; stretches Ni–F antisymmetrically"}, {"frequency_cm-1": 254, "symmetry": "E2g", "allowed_in": "Raman", "gruneisen_parameter": 0.61, "slope_cm-1_per_GPa": 3.2, "kinetic_energy_and_motion": "F 94%; bends Ni₄F₁₅ groups"}, {"frequency_cm-1": 255, "symmetry": "E1u", "allowed_in": "infrared", "gruneisen_parameter": 0.51, "slope_cm-1_per_GPa": 2.7, "kinetic_energy_and_motion": "F 93%; bends Ni₄F₁₅ groups"}, {"frequency_cm-1": 255, "symmetry": "E1g", "allowed_in": "Raman", "gruneisen_parameter": 0.35, "slope_cm-1_per_GPa": 1.9, "kinetic_energy_and_motion": "F 86%; bends Ni₄F₁₅ groups"}, {"frequency_cm-1": 255, "symmetry": "E2u", "allowed_in": "neither Raman nor infrared", "gruneisen_parameter": 0.33, "slope_cm-1_per_GPa": 1.7, "kinetic_energy_and_motion": "F 83%, Ni 17%; bends Ni₄F₁₅ groups"}, {"frequency_cm-1": 263, "symmetry": "E2g", "allowed_in": "Raman", "gruneisen_parameter": 0.71, "slope_cm-1_per_GPa": 3.9, "kinetic_energy_and_motion": "F 88%; bends Ni₄F₁₅ groups"}, {"frequency_cm-1": 267, "symmetry": "E1u", "allowed_in": "infrared", "gruneisen_parameter": 0.8, "slope_cm-1_per_GPa": 4.5, "kinetic_energy_and_motion": "F 81%, Ni 17%; stretches Ni–F antisymmetrically"}, {"frequency_cm-1": 279, "symmetry": "B2u", "allowed_in": "neither Raman nor infrared", "gruneisen_parameter": 0.17, "slope_cm-1_per_GPa": 1.0, "kinetic_energy_and_motion": "Ni 60%, F 39%; bends Ni₄F₁₅ groups"}, {"frequency_cm-1": 281, "symmetry": "A1g", "allowed_in": "Raman", "gruneisen_parameter": 0.13, "slope_cm-1_per_GPa": 0.8, "kinetic_energy_and_motion": "Ni 63%, F 37%; bends Ni₄F₁₅ groups"}, {"frequency_cm-1": 283, "symmetry": "E1g", "allowed_in": "Raman", "gruneisen_parameter": 1.09, "slope_cm-1_per_GPa": 6.4, "kinetic_energy_and_motion": "F 94%; stretches Ni–F antisymmetrically"}, {"frequency_cm-1": 286, "symmetry": "E2u", "allowed_in": "neither Raman nor infrared", "gruneisen_parameter": 1.02, "slope_cm-1_per_GPa": 6.0, "kinetic_energy_and_motion": "F 89%; stretches Ni–F antisymmetrically"}, {"frequency_cm-1": 330, "symmetry": "E2g", "allowed_in": "Raman", "gruneisen_parameter": 0.99, "slope_cm-1_per_GPa": 6.8, "kinetic_energy_and_motion": "F 100%; stretches Ni–F"}, {"frequency_cm-1": 333, "symmetry": "E1u", "allowed_in": "infrared", "gruneisen_parameter": 0.7, "slope_cm-1_per_GPa": 4.8, "kinetic_energy_and_motion": "F 97%; stretches Ni–F"}, {"frequency_cm-1": 334, "symmetry": "A2u", "allowed_in": "infrared", "gruneisen_parameter": 1.01, "slope_cm-1_per_GPa": 7.0, "kinetic_energy_and_motion": "F 65%, Ni 35%; stretches Ni–F"}, {"frequency_cm-1": 345, "symmetry": "E1g", "allowed_in": "Raman", "gruneisen_parameter": 2.43, "slope_cm-1_per_GPa": 17.4, "kinetic_energy_and_motion": "F 84%, Ni 16%; stretches Ni–F antisymmetrically"}, {"frequency_cm-1": 349, "symmetry": "E2g", "allowed_in": "Raman", "gruneisen_parameter": 2.21, "slope_cm-1_per_GPa": 16.0, "kinetic_energy_and_motion": "F 80%, Ni 20%; stretches Ni–F antisymmetrically"}, {"frequency_cm-1": 373, "symmetry": "E2u", "allowed_in": "neither Raman nor infrared", "gruneisen_parameter": 1.13, "slope_cm-1_per_GPa": 8.8, "kinetic_energy_and_motion": "F 83%, Ni 16%; stretches Ni–F"}, {"frequency_cm-1": 378, "symmetry": "E1g", "allowed_in": "Raman", "gruneisen_parameter": 0.82, "slope_cm-1_per_GPa": 6.4, "kinetic_energy_and_motion": "F 74%, Ni 26%; stretches Ni–F"}, {"frequency_cm-1": 382, "symmetry": "E1u", "allowed_in": "infrared", "gruneisen_parameter": 2.14, "slope_cm-1_per_GPa": 17.0, "kinetic_energy_and_motion": "F 86%; stretches Ni–F antisymmetrically"}, {"frequency_cm-1": 382, "symmetry": "B1g", "allowed_in": "neither Raman nor infrared", "gruneisen_parameter": 0.47, "slope_cm-1_per_GPa": 3.8, "kinetic_energy_and_motion": "F 76%, Ni 23%; stretches Ni–F"}, {"frequency_cm-1": 387, "symmetry": "E2u", "allowed_in": "neither Raman nor infrared", "gruneisen_parameter": 1.9, "slope_cm-1_per_GPa": 15.2, "kinetic_energy_and_motion": "F 79%, Ni 19%; stretches Ni–F"}, {"frequency_cm-1": 389, "symmetry": "A1g", "allowed_in": "Raman", "gruneisen_parameter": 0.42, "slope_cm-1_per_GPa": 3.4, "kinetic_energy_and_motion": "F 77%, Ni 22%; stretches Ni–F"}, {"frequency_cm-1": 391, "symmetry": "B2u", "allowed_in": "neither Raman nor infrared", "gruneisen_parameter": 0.41, "slope_cm-1_per_GPa": 3.4, "kinetic_energy_and_motion": "F 76%, Ni 23%; stretches Ni–F"}, {"frequency_cm-1": 395, "symmetry": "A2u", "allowed_in": "infrared", "gruneisen_parameter": 0.6, "slope_cm-1_per_GPa": 4.9, "kinetic_energy_and_motion": "F 83%, Ni 17%; stretches Ni–F"}, {"frequency_cm-1": 398, "symmetry": "E2g", "allowed_in": "Raman", "gruneisen_parameter": 0.73, "slope_cm-1_per_GPa": 6.0, "kinetic_energy_and_motion": "F 66%, Ni 34%; stretches Ni–F"}, {"frequency_cm-1": 399, "symmetry": "E1u", "allowed_in": "infrared", "gruneisen_parameter": 0.84, "slope_cm-1_per_GPa": 7.0, "kinetic_energy_and_motion": "F 66%, Ni 34%; stretches Ni–F"}, {"frequency_cm-1": 414, "symmetry": "B1g", "allowed_in": "neither Raman nor infrared", "gruneisen_parameter": 0.44, "slope_cm-1_per_GPa": 3.8, "kinetic_energy_and_motion": "F 89%; stretches Ni–F"}, {"frequency_cm-1": 431, "symmetry": "B2u", "allowed_in": "neither Raman nor infrared", "gruneisen_parameter": 0.58, "slope_cm-1_per_GPa": 5.2, "kinetic_energy_and_motion": "F 93%; stretches Ni–F"}, {"frequency_cm-1": 432, "symmetry": "A1g", "allowed_in": "Raman", "gruneisen_parameter": 0.53, "slope_cm-1_per_GPa": 4.8, "kinetic_energy_and_motion": "F 92%; stretches Ni–F"}, {"frequency_cm-1": 438, "symmetry": "A2u", "allowed_in": "infrared", "gruneisen_parameter": 0.52, "slope_cm-1_per_GPa": 4.7, "kinetic_energy_and_motion": "F 91%; stretches Ni–F"}, {"frequency_cm-1": 454, "symmetry": "B1g", "allowed_in": "neither Raman nor infrared", "gruneisen_parameter": 0.55, "slope_cm-1_per_GPa": 5.2, "kinetic_energy_and_motion": "F 69%, Ni 31%; stretches Ni–F"}, {"frequency_cm-1": 459, "symmetry": "A2u", "allowed_in": "infrared", "gruneisen_parameter": 1.44, "slope_cm-1_per_GPa": 13.7, "kinetic_energy_and_motion": "F 82%, Ni 15%; stretches Ni–F"}, {"frequency_cm-1": 460, "symmetry": "B2u", "allowed_in": "neither Raman nor infrared", "gruneisen_parameter": 1.0, "slope_cm-1_per_GPa": 9.6, "kinetic_energy_and_motion": "F 68%, Ni 31%; stretches Ni–F"}, {"frequency_cm-1": 463, "symmetry": "A1g", "allowed_in": "Raman", "gruneisen_parameter": 0.58, "slope_cm-1_per_GPa": 5.5, "kinetic_energy_and_motion": "F 67%, Ni 33%; stretches Ni–F"}, {"frequency_cm-1": 468, "symmetry": "B2u", "allowed_in": "neither Raman nor infrared", "gruneisen_parameter": 1.19, "slope_cm-1_per_GPa": 11.5, "kinetic_energy_and_motion": "F 87%; stretches Ni–F"}, {"frequency_cm-1": 485, "symmetry": "B1g", "allowed_in": "neither Raman nor infrared", "gruneisen_parameter": 1.53, "slope_cm-1_per_GPa": 15.4, "kinetic_energy_and_motion": "F 94%; stretches Ni–F symmetrically"}, {"frequency_cm-1": 486, "symmetry": "A1g", "allowed_in": "Raman", "gruneisen_parameter": 1.52, "slope_cm-1_per_GPa": 15.3, "kinetic_energy_and_motion": "F 94%; stretches Ni–F symmetrically"}], "bulk_modulus_GPa": 48, "percent_change_of_axes_for_1_percent_of_volume": {"a": 0.39, "c": 0.23}}, "structure": {"cell": {"a": 6.214, "c": 25.199}, "sites": [["Cs", "2c", "1/3", "2/3", 0.25], ["Cs", "4e", 0, 0, 0.1543], ["Cs", "4f", "1/3", "2/3", 0.0569], ["Cd", "2a", 0, 0, 0], ["Ni", "4f", "1/3", "2/3", 0.5912], ["Ni", "4f", "1/3", "2/3", 0.6974], ["F", "6h", 0.809, 0.618, 0.25], ["F", "12k", 0.1743, 0.3486, 0.5494], ["F", "12k", 0.4749, 0.9498, 0.6461]], "relaxed_in": "r²SCAN+U (U = 2.4 eV on Ni)", "starting_structure": "a calculated one from the Materials Cloud three-dimensional crystals database, as copied in the data set Massive Atomic Diversity"}, "ground_state": {"method": "r²SCAN+U", "program": "dft", "energy_above_hull_meV_per_atom": 1, "magnetic_order": "antiferromagnetic"}, "notes_on_the_results": {"notes": ["A separate calculation of its harmonic spectrum, by frozen waves, found no imaginary mode at its own wavevectors."]}, "run_times": {"this_property": ["r²SCAN+U relaxation in a fixed cell, 5 runs (50 atoms, 72 k-points, spin-polarised): from 45 s to 82 s (both of those: 2 steps) on 16 vCPUs, summing to 5.5 min.", "r²SCAN+U finite-difference Γ-point phonons with their ground state, 3 runs (50 atoms, 16 k-points, spin-polarised): 9.5 to 11 min each on 16 vCPUs (AMD EPYC), summing to 31 min.", "Together these used 9.7 vCPU-hours."]}}